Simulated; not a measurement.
{"material": "amorphous SiO₂/largely crystalline HfO₂ with an oxide layer of 75% Ca and 25% Sn", "family": "dipole layers between amorphous silica and largely crystalline hafnia", "design": {"dopant": "Sn", "codopant": "Ca", "share": 75}, "added_cations_1e14_per_cm2": {"Ca": 5.44, "Sn": 1.81}, "method": "Learned potentials made this structure. NEP89 quenched the two films, and PET-MAD relaxed them, and then, with every mass set to 25 u, melted the middle of the stack at 5000 K, held it at 3200 K for 4.5 ps, cooled it to 1400 K in 9 ps and then to 100 K, and relaxed it. r²SCAN at 500 eV (PAW, Γ point, dipole correction) then relaxed it for up to 12 steps, towards 0.12 eV/Å. Atoms tagged 0 stayed where the potentials put them, and those tagged 2 moved as one body. The undoped stacks' and crystalline oxides' values were calculated beforehand in the DFT code, with the same PAW files. A threshold shift is the vacuum step of a blank, which is the same stack with a layer of HfO₂, less this stack's.", "check_against_measurements": "This method missed its check: for six elements, differences between mean shifts were 0.32 V off, where 0.25 was allowed and predicting no change gives 0.44. That supports a large change's direction, and not its size. The other quantities are unchecked. No measured shift was compared for Ca. No measured shift was compared for Sn.", "limits": "There is no silicon channel, gate metal or fixed charge, and the layer was put at the interface by hand. The potentials have no explicit long-range electrostatics. PET-MAD's energies favour large dipoles more than r²SCAN's do, so it probably exaggerates differences between layers. The slab's free faces can set its gap. The melt's height is fixed by an assumed volume for each oxide, which the added thickness mostly repeats.", "note": "This is one small glass. Its step scatters from glass to glass by 0.6 to 1.2 V, depending on the layer, so only the mean of many is a prediction. A state's shares are as the DFT code divides it among the atoms, and another division would give other shares.", "zero_of_the_shifts": "The blank only adds HfO₂ to HfO₂, which should shift nothing, yet its vacuum step lies 0.26 ± 0.05 V from that of the stack with no layer, for an unknown cause. So the zero of these shifts is unsure by about that much, and those from the blank were mostly more negative than the measured ones.", "threshold_shift_of_all_cells_V": {"mean": -0.666, "standard_error": 0.08, "cells": 123, "mean_from_the_stack_with_no_layer": -0.394}, "r2SCAN": {"vacuum_step_hafnia_less_silica_eV": -0.3, "slab_gap_eV": 3.593, "highest_filled_state_shares": {"O": 0.96, "Si": 0.0, "Hf": 0.04, "Ca": 0.0, "Sn": 0.0}, "lowest_empty_state_shares": {"O": 0.61, "Si": 0.04, "Hf": 0.03, "Ca": 0.03, "Sn": 0.29}, "threshold_shift_V": -1.529, "largest_force_left_eV_per_angstrom": 0.103, "dopants": {"Ca": {"effective_coordination_number": 4.7, "oxygen_bond_angstrom": 2.304, "share_of_its_oxygens_on_Si": 0.5, "share_of_its_oxygens_on_Hf": 0.58}, "Sn": {"effective_coordination_number": 4.44, "oxygen_bond_angstrom": 1.977, "share_of_its_oxygens_on_Si": 0.56, "share_of_its_oxygens_on_Hf": 0.56}}, "Si_O_Si_bridges": 40, "oxygens_on_one_Si": 16, "O_O_bonds": 0}, "structure_from_the_learned_potentials": {"cell_angstrom": [10.5, 10.5, 29.0], "elements": "O O Si O O Si O O O O Si Si O Si O O Si Si Si O Si O O O Si Si O O O O Si Si O O O O Si O O O O O Si O Si Si O Si O O O O Si O O O O O O O O Si O Si Si Si O O Si O O O O O Hf O O O O O O Hf Hf Hf Hf O Hf Hf O O O O O O O Hf O Hf O O O O O O Hf O Hf Hf O O Hf O Hf O O O O O Hf Hf Hf O O Hf O O O Hf O O O Hf Hf O O Hf O O O O Hf Hf O O Ca Ca O Ca O Sn Sn O O O Ca Ca O O O O Ca O", "tags": "100111001101111001110010100101000110100000010100001100010110011111110101211221212111122111112222212112211222112221221111111122221112212212112222111111111111111111", "positions_angstrom": [[7.325, 5.969, 13.778], [4.109, 6.675, 7.485], [1.584, 4.051, 8.008], [6.678, 9.672, 12.32], [5.888, 5.778, 11.636], [2.275, 5.067, 10.903], [2.352, 7.379, 5.732], [8.678, 5.124, 7.625], [3.402, 1.778, 10.166], [8.736, 3.402, 9.73], [1.629, 8.667, 6.452], [6.523, 4.856, 12.886], [0.584, 8.336, 12.954], [1.578, 9.285, 9.443], [4.851, 7.686, 14.494], [1.655, 8.47, 8.078], [7.398, 9.168, 8.541], [1.441, 9.716, 13.378], [7.124, 0.142, 11.157], [2.298, 7.595, 15.681], [3.836, 0.393, 6.31], [2.869, 3.189, 7.54], [1.342, 0.345, 12.297], [0.127, 3.354, 7.844], [5.52, 4.302, 16.781], [7.943, 5.652, 6.261], [7.91, 9.407, 5.441], [0.44, 8.684, 10.368], [6.96, 10.434, 7.621], [3.167, 9.484, 9.959], [5.672, 6.67, 7.904], [6.789, 10.482, 6.0], [5.194, 10.15, 5.76], [1.488, 0.417, 9.099], [2.987, 9.114, 13.558], [5.534, 3.272, 6.666], [0.37, 7.562, 11.536], [0.074, 8.82, 5.964], [6.182, 8.06, 8.6], [6.534, 6.389, 6.573], [7.602, 4.289, 5.389], [2.514, 9.981, 6.058], [3.943, 3.288, 6.31], [4.329, 1.821, 12.508], [9.007, 8.393, 6.167], [3.517, 8.437, 14.998], [3.984, 0.674, 7.915], [2.973, 6.073, 6.479], [8.116, 2.613, 7.292], [3.692, 1.853, 5.556], [8.147, 1.388, 11.412], [1.623, 4.253, 9.624], [9.042, 3.619, 8.139], [3.614, 4.779, 5.656], [7.008, 1.477, 5.356], [3.714, 5.604, 10.33], [8.846, 6.849, 5.614], [1.497, 6.464, 11.204], [7.552, 3.848, 12.163], [8.65, 8.45, 7.765], [5.913, 5.393, 8.873], [3.158, 0.492, 9.254], [5.781, 0.862, 10.485], [8.63, 2.948, 11.332], [4.792, 2.019, 11.019], [5.228, 5.047, 10.317], [5.392, 4.153, 13.787], [5.327, 3.461, 10.536], [7.038, 2.917, 6.126], [7.799, 9.715, 9.973], [1.665, 5.462, 7.23], [9.42, 6.866, 11.734], [0.475, 6.023, 23.638], [2.053, 7.14, 18.4], [0.33, 4.422, 19.028], [8.115, 7.765, 21.629], [5.394, 0.769, 21.824], [9.721, 9.616, 19.882], [8.159, 2.513, 23.584], [4.718, 9.516, 20.088], [0.469, 2.524, 23.643], [5.928, 0.017, 16.31], [0.562, 7.931, 19.539], [0.472, 6.868, 16.235], [3.67, 5.994, 18.303], [0.468, 9.526, 23.644], [6.867, 4.264, 23.211], [5.971, 7.77, 19.701], [7.141, 9.464, 19.244], [0.126, 2.548, 19.89], [10.329, 6.057, 20.03], [5.376, 4.152, 18.437], [8.115, 4.262, 21.626], [8.159, 9.51, 23.59], [5.394, 4.269, 21.821], [1.617, 7.775, 23.215], [0.144, 0.771, 21.827], [0.603, 0.666, 19.427], [2.865, 7.78, 21.628], [7.053, 2.33, 19.768], [7.188, 8.964, 16.49], [8.115, 0.761, 21.631], [5.394, 7.772, 21.823], [7.014, 4.479, 16.328], [3.7, 2.562, 18.287], [0.142, 7.774, 21.828], [4.279, 2.52, 22.11], [6.865, 7.765, 23.214], [4.945, 7.661, 18.004], [8.857, 4.062, 18.637], [1.615, 0.774, 23.218], [8.164, 6.009, 23.584], [9.53, 2.518, 22.113], [4.37, 2.148, 20.028], [5.718, 2.517, 23.638], [2.91, 9.526, 23.589], [2.518, 4.199, 18.582], [4.923, 0.735, 17.964], [7.21, 4.302, 19.644], [8.58, 9.636, 17.825], [1.133, 1.179, 16.036], [1.751, 9.555, 19.635], [2.11, 1.325, 17.955], [6.021, 0.697, 19.698], [2.866, 4.272, 21.625], [2.916, 6.024, 23.579], [2.913, 2.527, 23.587], [9.532, 6.018, 22.112], [10.219, 0.459, 17.603], [9.193, 7.54, 15.398], [0.373, 5.174, 17.193], [9.528, 9.521, 22.116], [6.864, 0.764, 23.216], [7.535, 0.847, 17.322], [5.722, 6.018, 23.635], [4.282, 6.021, 22.107], [4.495, 6.213, 20.06], [0.144, 4.269, 21.827], [7.205, 6.286, 19.398], [10.075, 8.075, 17.77], [1.62, 4.272, 23.213], [4.278, 9.521, 22.114], [5.717, 9.517, 23.642], [2.865, 0.778, 21.632], [8.521, 2.811, 16.745], [6.487, 6.904, 15.859], [4.549, 5.556, 16.486], [1.231, 2.098, 11.04], [2.29, 4.026, 12.091], [9.205, 6.642, 13.683], [4.462, 2.449, 14.353], [5.902, 1.168, 14.773], [0.255, 5.696, 14.44], [10.329, 2.445, 15.518], [5.036, 8.299, 12.361], [3.405, 9.365, 18.215], [3.99, 9.647, 16.007], [4.67, 2.954, 16.391], [10.045, 3.13, 12.032], [2.547, 2.209, 14.926], [0.858, 3.649, 13.85], [0.936, 10.1, 14.88]]}, "structure_after_r2SCAN": {"cell_angstrom": [10.5, 10.5, 29.0], "elements": "O O Si O O Si O O O O Si Si O Si O O Si Si Si O Si O O O Si Si O O O O Si Si O O O O Si O O O O O Si O Si Si O Si O O O O Si O O O O O O O O Si O Si Si Si O O Si O O O O O Hf O O O O O O Hf Hf Hf Hf O Hf Hf O O O O O O O Hf O Hf O O O O O O Hf O Hf Hf O O Hf O Hf O O O O O Hf Hf Hf O O Hf O O O Hf O O O Hf Hf O O Hf O O O O Hf Hf O O Ca Ca O Ca O Sn Sn O O O Ca Ca O O O O Ca O", "tags": "100111001101111001110010100101000110100000010100001100010110011111110101211221212111122111112222212112211222112221221111111122221112212212112222111111111111111111", "positions_angstrom": [[7.521, 6.025, 13.748], [4.109, 6.675, 7.485], [1.584, 4.051, 8.008], [6.874, 9.724, 12.357], [6.024, 5.822, 11.608], [2.348, 5.101, 10.885], [2.352, 7.379, 5.732], [8.678, 5.124, 7.625], [3.515, 1.752, 10.222], [8.79, 3.431, 9.735], [1.629, 8.667, 6.452], [6.685, 4.932, 12.871], [0.892, 8.424, 12.99], [1.633, 9.299, 9.443], [5.175, 7.859, 14.555], [1.655, 8.47, 8.078], [7.398, 9.168, 8.541], [1.731, 9.812, 13.399], [7.261, 0.174, 11.164], [2.629, 7.795, 15.744], [3.836, 0.393, 6.31], [2.869, 3.189, 7.54], [1.602, 0.395, 12.273], [0.127, 3.354, 7.844], [5.842, 4.509, 16.78], [7.943, 5.652, 6.261], [7.91, 9.407, 5.441], [0.519, 8.718, 10.4], [6.96, 10.434, 7.621], [3.232, 9.465, 9.929], [5.672, 6.67, 7.904], [6.789, 10.482, 6.0], [5.194, 10.15, 5.76], [1.553, 0.438, 9.127], [3.288, 9.24, 13.584], [5.534, 3.272, 6.666], [0.533, 7.644, 11.613], [0.074, 8.82, 5.964], [6.182, 8.06, 8.6], [6.534, 6.389, 6.573], [7.602, 4.289, 5.389], [2.514, 9.981, 6.058], [3.943, 3.288, 6.31], [4.531, 1.847, 12.573], [9.007, 8.393, 6.167], [3.847, 8.629, 15.046], [3.984, 0.674, 7.915], [2.973, 6.073, 6.479], [8.116, 2.613, 7.292], [3.692, 1.853, 5.556], [8.31, 1.403, 11.384], [1.67, 4.284, 9.615], [9.042, 3.619, 8.139], [3.614, 4.779, 5.656], [7.008, 1.477, 5.356], [3.794, 5.633, 10.349], [8.846, 6.849, 5.614], [1.594, 6.499, 11.212], [7.648, 3.858, 12.16], [8.65, 8.45, 7.765], [5.913, 5.393, 8.873], [3.224, 0.495, 9.292], [5.91, 0.887, 10.508], [8.746, 2.978, 11.342], [4.911, 2.026, 11.062], [5.298, 5.06, 10.342], [5.527, 4.291, 13.77], [5.394, 3.479, 10.555], [7.038, 2.917, 6.126], [7.851, 9.717, 9.956], [1.665, 5.462, 7.23], [9.574, 6.997, 11.861], [0.796, 6.29, 23.644], [2.377, 7.34, 18.446], [0.703, 4.683, 19.082], [8.436, 8.032, 21.635], [5.716, 1.036, 21.83], [10.063, 9.865, 19.888], [8.481, 2.78, 23.59], [5.041, 9.778, 20.096], [0.791, 2.79, 23.649], [6.292, 0.24, 16.337], [0.903, 8.176, 19.55], [0.772, 7.06, 16.269], [4.024, 6.234, 18.303], [0.789, 9.793, 23.65], [7.189, 4.531, 23.217], [6.296, 8.028, 19.718], [7.469, 9.725, 19.279], [0.525, 2.805, 19.892], [10.65, 6.324, 20.045], [5.696, 4.394, 18.437], [8.436, 4.529, 21.632], [8.481, 9.777, 23.595], [5.716, 4.536, 21.827], [1.938, 8.042, 23.221], [0.466, 1.038, 21.833], [0.969, 0.906, 19.469], [3.186, 8.047, 21.634], [7.391, 2.599, 19.745], [7.549, 9.194, 16.528], [8.436, 1.028, 21.637], [5.716, 8.039, 21.829], [7.349, 4.648, 16.34], [4.029, 2.8, 18.292], [0.464, 8.041, 21.834], [4.6, 2.787, 22.116], [7.187, 8.032, 23.22], [5.285, 7.92, 18.007], [9.223, 4.318, 18.708], [1.936, 1.041, 23.224], [8.486, 6.276, 23.59], [9.852, 2.786, 22.118], [4.702, 2.407, 20.032], [6.04, 2.784, 23.644], [3.232, 9.792, 23.594], [2.863, 4.444, 18.58], [5.294, 0.986, 17.968], [7.549, 4.573, 19.649], [8.924, 9.885, 17.876], [1.443, 1.326, 16.074], [2.099, 9.789, 19.647], [2.468, 1.529, 17.964], [6.354, 0.963, 19.734], [3.187, 4.539, 21.631], [3.237, 6.291, 23.585], [3.234, 2.794, 23.593], [9.854, 6.285, 22.118], [10.57, 0.691, 17.646], [9.37, 7.536, 15.477], [0.695, 5.387, 17.218], [9.85, 9.788, 22.121], [7.185, 1.031, 23.221], [7.902, 1.075, 17.321], [6.043, 6.285, 23.641], [4.604, 6.288, 22.112], [4.834, 6.469, 20.064], [0.466, 4.536, 21.833], [7.532, 6.554, 19.341], [10.435, 8.327, 17.746], [1.941, 4.539, 23.219], [4.599, 9.788, 22.12], [6.039, 9.784, 23.648], [3.187, 1.045, 21.638], [8.893, 3.042, 16.821], [6.841, 7.126, 15.945], [4.913, 5.794, 16.491], [1.328, 2.136, 11.056], [2.415, 4.033, 12.046], [9.409, 6.635, 13.777], [4.734, 2.562, 14.387], [6.256, 1.384, 14.792], [0.563, 5.824, 14.458], [10.659, 2.608, 15.56], [5.268, 8.313, 12.41], [3.75, 9.633, 18.232], [4.328, 9.882, 15.998], [4.952, 3.188, 16.387], [10.159, 3.188, 12.043], [2.83, 2.341, 14.942], [1.104, 3.752, 13.87], [1.234, 10.252, 14.889]]}, "run_times": ["melt and quench of 2 cells with the learned potential PET-MAD, 64 runs (162 atoms): 1,901 to 6,134 s each on 4 vCPUs (AMD EPYC, Intel Xeon).", "r²SCAN relaxation, 128 runs (162 atoms): 123 to 1,045 s each on 16 vCPUs (AMD EPYC, Intel Xeon).", "HSE06 single point, 4 runs (162 atoms): 644 to 1,051 s each on 16 vCPUs (Intel Xeon)."]}